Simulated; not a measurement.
{"formula": "Cd6TiO8", "space_group": "Fm-3m", "property": "electric field gradients and quadrupole couplings", "method": {"name": "r²SCAN", "program": "dft", "known_error": "In our tests on 74 crystals, 83 quadrupole couplings of various elements lay typically 10% from the measured ones, and within 25% four times in five, though small ones can be far off."}, "notes": ["The gradients are for atoms at rest. Vzz is the tensor's principal value of largest size. A coupling is the size of eQVzz/h, for the isotope's tabulated quadrupole moment Q (Stone, IAEA, INDC(NDS)-0833, 2021). A site's number counts its element's sites in the structure's order."], "structure": {"cell": {"a": 9.302}, "sites": [["Cd", "24d", 0, 0.25, 0.25], ["Ti", "4a", 0, 0, 0], ["O", "8c", 0.25, 0.25, 0.25], ["O", "24e", 0.2144, 0, 0]], "relaxed_in": "r²SCAN", "starting_structure": "a calculated one from the Alexandria database"}, "values": {"sites": {"Cd": {"Vzz_1e21_V_per_m2": 5.28, "asymmetry": 0.72}, "Ti": {"Vzz_1e21_V_per_m2": 0.0}, "O1": {"Vzz_1e21_V_per_m2": 0.0}, "O2": {"Vzz_1e21_V_per_m2": -2.58, "asymmetry": 0.0, "Vzz_axis": "along ⟨100⟩ (towards a neighbouring Ti)", "isotope": "17O", "quadrupole_coupling_size_MHz": 1.6, "highest_NQR_line_MHz": 0.479}}}, "ground_state": {"method": "r²SCAN", "program": "dft", "energy_above_hull_meV_per_atom": 52, "magnetic_order": "none"}, "notes_on_the_results": {"notes": ["By Löwdin's projections, O2's p orbital along the axis of Vzz holds 1.75 electrons, and the two across it 1.73 each on average. These counts move charge from anions to cations, so they compare only between sites with like neighbours, and to about 0.03 electron. In our tests an imbalance of under 0.2 electron followed the gradient poorly.", "The remaining notes are on the crystal's structure and ground state.", "At its size, the gap in r²SCAN is typically 20 to 40% too narrow, by our tests, and can be under half the real one."]}, "run_times": {"this_property": ["r²SCAN single point with electric field gradients (15 atoms, 6×6×6 k-mesh): 18 s on 4 vCPUs (Intel Xeon).", "r²SCAN single point (15 atoms, 6×6×6 k-mesh): 21 s on 4 vCPUs (Intel Xeon).", "Together these used 2.6 vCPU-minutes."]}}